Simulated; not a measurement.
{"formula": "TiTe", "space_group": "P6_3/mmc", "property": "magnetocrystalline anisotropy and orbital moments", "method": {"name": "r²SCAN with spin–orbit coupling, in the projected form, by second variation, summed by tetrahedra, without the spins' canting", "program": "dft", "known_error": "On 20 ferromagnetic metals in our tests, given their measured structures and orders, it had the measured easy direction for 16 and the anisotropy constant within a factor of two for 10, but another order can reverse its sign. r²SCAN has no unique form for spins that can tilt. On 60 random magnets with small cells, in the DFT code but with smearing, older PAW data and coarser k-meshes, the spin–orbit part in its multicollinear form, which we trust less, differed from the projected form's by a median of 21%, and had the other sign for 6."}, "notes": ["The anisotropy is for 0 K, and includes the dipolar energy. We haven't tested the orbital moments against measurements.", "The remaining notes are on the crystal's structure and ground state.", "A real form can lie above another if it is made at high pressure or temperature. DFT can also misrank two forms, as r²SCAN puts rutile above anatase, and hcp Co above bcc."], "caution": "The crystal's structure or ground state is in some doubt; see the notes after the results.", "values": {"anisotropy_constant_MJ_per_m3": 0.8, "anisotropy_energy_meV_per_magnetic_atom": 0.23, "easy_axis": "c", "hard_axis": "[120]", "direction_is_clear_of_the_k_point_error": true, "orbital_moments_μB": {"spins along c": {"Ti": -0.032, "Te": 0.003}, "spins along a": {"Ti": -0.016, "Te": 0.002}}}, "structure": {"cell": {"a": 3.929, "c": 6.933}, "sites": [["Ti", "2a", 0, 0, 0], ["Te", "2c", "1/3", "2/3", 0.25]], "relaxed_in": "r²SCAN", "starting_structure": "a measured one from the Crystallography Open Database"}, "ground_state": {"method": "r²SCAN", "program": "dft", "energy_above_hull_meV_per_atom": 57, "magnetic_order": "antiferromagnetic", "kind_of_order_is_decided_in_this_method": false}, "notes_on_the_results": {"notes": ["In the calculated order, spins are parallel out to 3.47 Å, and opposed in 2/3 of the Ti–Ti pairs at 3.93 Å and in 2/3 at 5.24 Å. The real crystal's pattern can be another.", "Spin–orbit coupling is added to the collinear state by second variation. In r²SCAN the spin moments within atomic spheres are Ti ±1.33 μB.", "The easiest direction is c. Spins along a cost 0.233 meV per magnetic atom more, and along [120], the hardest, 0.291. The barrier between the first two is K = 0.80 MJ/m³, to within about 0.05 from the k-points and how they are summed. The order has less symmetry than the crystal, and this is for the domain whose spins are reversed by the shortest step along [110] and kept by that along a.", "In meV per magnetic atom, the energy along a less that along c is made of +0.216 from spin–orbit coupling in second variation with smearing, +0.014 from removing the smearing and +0.003 from the dipolar fields between the atoms (without a sample's shape). Half the change in each element's spin–orbit energy is Ti +0.079, Te +0.133. That splits what two elements cause together equally between them, and would add up to the first part if second order were exact.", "Orbital moments are means over a site's atoms, projected on orthogonalised (Löwdin) atomic orbitals, in second variation, and positive where parallel to the atom's spin.", "The dipolar part is summed over the spin density of the run without spin–orbit coupling. It leaves out each atom's field on itself, taking an atom to be all the points that lie nearest to it. With touching spheres as the atoms, it would be +0.002 meV per magnetic atom, in place of +0.003.", "In its projected form, r²SCAN sees the spin density only along the direction that is being tested, so a tilt of the spins away from that direction has no exchange field. Symmetry lets the spins cant when they lie along some of these directions. The projected form leaves out the energy of that canting, which can exceed the whole anisotropy, and reverse its sign.", "The finest k-mesh has 2,000 points. The directions' energies are summed on it by tetrahedra, which have no smearing but converge more slowly with the k-mesh. The density, the spin and orbital moments and the elements' shares have a Gaussian smearing of 0.1 eV. The PAW data and the cutoff, of 396 eV, are the defaults of the DFT code.", "The remaining notes are on the crystal's structure and ground state.", "Its volume ends 13% larger and its cell's c ends 8% longer than in the measured structure from which it began, which is beyond the usual error.", "Another structure of this formula, one built by analogy with a form of ZrTe, in space group Pnma, lies 15 meV per atom below the crystal.", "The magnetic order is undecided, since the states that were compared may fill their orbitals differently. Only some starts reach its moments, and DFT often gives such a metal moments that the real one lacks, so this one's may not be real.", "In its magnetic order, a distortion strains the crystal by up to 0.6%, which is averaged out in the structure that is given."]}, "run_times": {"this_property": ["r²SCAN single point (8 atoms, 250 k-points, spin-polarised): 16 s on 4 vCPUs (Intel Xeon).", "NumPy and SciPy, dipolar sum over the spin density: 3 s on 4 vCPUs (Intel Xeon).", "r²SCAN single point with force-theorem magnetic anisotropy, continued from the converged state (8 atoms, 250 k-points, 2,000-point k-mesh for the non-self-consistent bands, spin-polarised): 3.1 min on 4 vCPUs (Intel Xeon).", "Together these used 14 vCPU-minutes."]}}